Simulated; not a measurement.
{"material": "HfO2 with Sr on 6.25% of the cation sites and W on 6.25% of the cation sites, stress-free", "series": ["Fluorite oxides with 2 Sr on cation sites and 2 W on cation sites, in a cell of 32 formula units, stress-free: the host changes", "HfO2 with 2 X on cation sites and 2 W on cation sites, in a cell of 32 formula units, stress-free: the element X changes", "HfO2 with n Sr on cation sites and n W on cation sites, in a cell of 32 formula units, stress-free: the number n changes"], "method": "Plane-wave PAW DFT in our DFT code, with static nuclei, in a neutral periodic cell of 32 formula units, Hf28Sr2W2O64. Structures were searched with the learned potential PET-MAD, which also proposed the steps, and relaxed on r²SCAN+rVV10's forces at the k-point (¼, ¼, ¼). Values in r²SCAN, PBEsol and LDA are each relaxed again in that functional, on its own lattice, and HSE06's are single points on the r²SCAN+rVV10 structures. Energies, gaps and charges are taken on four k-points that include Γ, after a search for lower electronic states, which also tries spin in the main method, and in the others if the gap is narrow. A gap is between the last filled and the first empty level there, a defect's included. The smooth cutoff is centred at 570 eV, or 510 eV in HSE06. The cell's edges are free and its angles held, but for the monoclinic phase's own. The polar phase's long axis is a, its polar and spacer layers alternate along b, and its polar axis is c. Space groups are those of the pure oxides. Each phase was tested for a plateau by relaxing its atoms further, towards 0.001 eV/Å, and then its cell if they moved, and any fall of over 0.5 meV per formula unit was kept. The cations are in one fixed quasi-random arrangement. Coordinations are Hoppe's effective ones, with their weighted bond lengths. The search for the tetragonal phase leans against forms in which Hf and Zr lose their eighth bond, and of two searches for a sevenfold phase, one that keeps it whole is preferred to one that half collapses. Two cells' levels are lined up by the mean electrostatic potential at their O atoms. There is no vibrational, surface or interface energy.", "known_errors": ["The checks against measurements give mean differences, for r²SCAN+rVV10 unless another method is named. Our marks were set beforehand. A value's is in brackets, and changes between compositions or stresses have to be within 50% of their size, with 80% going the right way.", "The polar phase's lattice constants, against measured ones of HfO2 with Ce, Y or Zr and of ZrO2: 0.6% off on 16 values (mark 1%). This met our marks.", "The HSE06 gap, against a film of Hf0.5Zr0.5O2: 6% too high on 1 value (mark 10%). This met our marks.", "The tetragonal phase's energy over the monoclinic's at 0 K, against the heats of that change in hot HfO2 and ZrO2: 28% too high on 2 values (mark 30%); the change is 98% off. This missed our marks.", "Whether the dopants with which one lab found a high remanent polarisation (Y, La, Sr, Ba, Nd, Sm and Er) favour polar over monoclinic HfO2, at 6.25%, more than those with a low one (Al, Ga, In, Mg, Co and Ni): 42 of 42 pairs go the right way. This met our marks. The order within either group wasn't tested.", "Which way HfO2's phases move with more Y, Sr, Ba, Mg or Ce, against experiment: 5 of 6 go the right way. This met our marks. The wrong one is Mg's.", "Other dopants weren't checked, nor the effects of vacancies or strain.", "VASP's r²SCAN+rVV10 differs by 6% on 23 energies (of 36 meV per formula unit on average).", "In undoped crystals, on 33 energies (of 47 meV per formula unit on average), the differences from the RPA are 6% for r²SCAN+rVV10, 33% for r²SCAN, 13% for PBEsol, 35% for LDA and 50% for HSE06.", "A doped cell's stress-free phases are searched twice, the second time harder. So a lower form may remain.", "Another quasi-random arrangement of the dopants changed 84 energies between phases by 24% on average, and 28 meV per formula unit at most."], "doubts": ["Some of these results are doubtful; see the notes after them."], "energy_over_the_polar_phase_meV_per_formula_unit": {"monoclinic (P2₁/c)": {"r²SCAN+rVV10": -23.9, "r²SCAN": -40.1, "PBEsol": -40.9, "HSE06": -47.5, "methods_agree_on_the_sign": "yes"}, "antipolar orthorhombic (Pbca)": {"r²SCAN+rVV10": -17.7, "r²SCAN": -12.9, "PBEsol": -14.5, "HSE06": -9.7, "methods_agree_on_the_sign": "yes"}, "tetragonal (P4₂/nmc)": {"r²SCAN+rVV10": 5.2, "r²SCAN": 3.8, "PBEsol": 5.1, "HSE06": -1.9, "methods_agree_on_the_sign": "too close to tell"}, "non-polar orthorhombic (Pbcn)": {"r²SCAN+rVV10": 33.9, "r²SCAN": -4.2, "PBEsol": 32.7, "HSE06": -18.7, "methods_agree_on_the_sign": "no among these, but there is no value in LDA"}}, "lowest_of_these": {"r²SCAN+rVV10": "monoclinic", "r²SCAN": "monoclinic", "PBEsol": "monoclinic", "HSE06": "monoclinic"}, "r²SCAN+rVV10_over_the_polar_phase_in_two_other_quasi_random_arrangements_searched_once_meV_per_formula_unit": [{"monoclinic": -39.3, "antipolar": -21.9}, {"monoclinic": -21.5, "antipolar": -21.5, "Pbcn": 8.6}], "changes": {"from": "HfO2, stress-free", "the monoclinic (P2₁/c) phase's energy over the polar phase's, in meV per formula unit": {"r²SCAN+rVV10": 20.3, "r²SCAN": 21.6, "PBEsol": 19.9, "HSE06": 21.8, "methods_agree_on_the_sign": "yes"}, "the antipolar orthorhombic (Pbca) phase's energy over the polar phase's, in meV per formula unit": {"r²SCAN+rVV10": 2.1, "r²SCAN": 3.1, "PBEsol": 2.2, "HSE06": 3.7, "methods_agree_on_the_sign": "too close to tell"}, "the non-polar orthorhombic (Pbcn) phase's energy over the polar phase's, in meV per formula unit": {"r²SCAN+rVV10": -32.0, "r²SCAN": -24.6, "PBEsol": -29.9, "HSE06": -14.6, "methods_agree_on_the_sign": "yes among these, but there is no value in LDA"}, "the polar phase's gap, in eV": {"r²SCAN+rVV10": -2.1, "r²SCAN": -2.06, "PBEsol": -1.86, "HSE06": -2.2, "methods_agree_on_the_sign": "yes"}, "the polar phase's last filled and first empty levels, in eV": {"HSE06": [0.13, -2.08]}}, "phases": {"polar orthorhombic (Pca2₁)": {"search": "PET-MAD relaxed 51 starts, of which 51 kept this phase, and r²SCAN+rVV10 refined 2.", "r²SCAN+rVV10": {"a_b_c_A": [5.249, 5.051, 5.076], "volume_per_cation_site_A3": 33.64, "by_element": {"Sr": {"coordination": 6.8, "bond_A": 2.383, "bader_charge_e": 1.59}, "Hf": {"coordination": 6.6, "bond_A": 2.129, "bader_charge_e": 2.73}, "W": {"coordination": 6.2, "bond_A": 1.967, "bader_charge_e": 3.13}, "O": {"coordination": 3.2, "bond_A": 2.116, "bader_charge_e": -1.34}}, "mean_anion_shifts_from_fluorite_A": {"tetragonal_along_a": 0.35, "polar_along_c": 0.278, "antipolar_along_c": 0.275}, "rms_shift_from_the_pure_phase_A": 0.13}, "r²SCAN": {"a_b_c_A": [5.269, 5.064, 5.092]}, "PBEsol": {"a_b_c_A": [5.245, 5.05, 5.074]}, "gap_eV": {"r²SCAN+rVV10": 2.88, "r²SCAN": 2.92, "PBEsol": 2.52, "HSE06": 3.94}}, "monoclinic (P2₁/c)": {"search": "PET-MAD relaxed 51 starts, of which 51 kept this phase, and r²SCAN+rVV10 refined 2.", "r²SCAN+rVV10": {"a_b_c_A": [5.265, 5.116, 5.214], "angles_deg": [90.0, 90.0, 99.0], "volume_per_cation_site_A3": 34.68, "by_element": {"Sr": {"coordination": 6.7, "bond_A": 2.365, "bader_charge_e": 1.58}, "Hf": {"coordination": 6.6, "bond_A": 2.125, "bader_charge_e": 2.72}, "W": {"coordination": 6.2, "bond_A": 1.969, "bader_charge_e": 3.13}, "O": {"coordination": 3.3, "bond_A": 2.116, "bader_charge_e": -1.34}}}, "r²SCAN": {"a_b_c_A": [5.319, 5.143, 5.204], "angles_deg": [90.0, 90.0, 99.2]}, "PBEsol": {"a_b_c_A": [5.284, 5.125, 5.203], "angles_deg": [90.0, 90.0, 99.4]}, "gap_eV": {"r²SCAN+rVV10": 2.79, "r²SCAN": 2.77, "PBEsol": 2.42, "HSE06": 3.82}, "last_filled_and_first_empty_levels'_shifts_from_the_polar_phase_eV": {"HSE06": [0.01, -0.11]}}, "antipolar orthorhombic (Pbca)": {"search": "PET-MAD relaxed 51 starts, of which 51 kept this phase, and r²SCAN+rVV10 refined 2.", "r²SCAN+rVV10": {"a_b_c_A": [5.23, 5.023, 5.078], "volume_per_cation_site_A3": 33.35, "by_element": {"Sr": {"coordination": 6.9, "bond_A": 2.386, "bader_charge_e": 1.59}, "Hf": {"coordination": 6.7, "bond_A": 2.132, "bader_charge_e": 2.73}, "W": {"coordination": 6.6, "bond_A": 1.983, "bader_charge_e": 3.14}, "O": {"coordination": 3.3, "bond_A": 2.119, "bader_charge_e": -1.34}}}, "r²SCAN": {"a_b_c_A": [5.24, 5.039, 5.094]}, "PBEsol": {"a_b_c_A": [5.228, 5.023, 5.077]}, "gap_eV": {"r²SCAN+rVV10": 2.66, "r²SCAN": 2.67, "PBEsol": 2.32, "HSE06": 3.72}, "last_filled_and_first_empty_levels'_shifts_from_the_polar_phase_eV": {"HSE06": [0.08, -0.14]}}, "tetragonal (P4₂/nmc)": {"search": "PET-MAD relaxed 67 starts, of which 67 kept this phase, and r²SCAN+rVV10 refined 6.", "r²SCAN+rVV10": {"a_b_c_A": [5.149, 5.127, 5.113], "volume_per_cation_site_A3": 33.74, "by_element": {"Sr": {"coordination": 7.8, "bond_A": 2.438, "bader_charge_e": 1.59}, "Hf": {"coordination": 6.7, "bond_A": 2.137, "bader_charge_e": 2.73}, "W": {"coordination": 4.6, "bond_A": 1.854, "bader_charge_e": 3.09}, "O": {"coordination": 3.1, "bond_A": 2.109, "bader_charge_e": -1.34}}, "rms_shift_from_the_pure_phase_A": 0.36, "share_of_Hf_and_Zr_with_eight_bonds_of_those_that_vacancies_allow": 0.39}, "r²SCAN": {"a_b_c_A": [5.166, 5.141, 5.127]}, "PBEsol": {"a_b_c_A": [5.144, 5.124, 5.113]}, "gap_eV": {"r²SCAN+rVV10": 3.1, "r²SCAN": 3.13, "PBEsol": 2.74, "HSE06": 4.18}, "last_filled_and_first_empty_levels'_shifts_from_the_polar_phase_eV": {"HSE06": [0.11, 0.35]}}, "non-polar orthorhombic (Pbcn)": {"search": "PET-MAD relaxed 51 starts, of which 51 kept this phase, and r²SCAN+rVV10 refined 2.", "r²SCAN+rVV10": {"a_b_c_A": [5.625, 4.979, 5.165], "volume_per_cation_site_A3": 36.17, "by_element": {"Sr": {"coordination": 6.5, "bond_A": 2.417, "bader_charge_e": 1.6}, "Hf": {"bond_A": 2.083, "bader_charge_e": 2.73}, "W": {"coordination": 5.4, "bond_A": 1.905, "bader_charge_e": 3.16}, "O": {"coordination": 2.7, "bond_A": 2.066, "bader_charge_e": -1.34}}}, "r²SCAN": {"a_b_c_A": [5.738, 4.943, 5.227]}, "PBEsol": {"a_b_c_A": [5.631, 4.978, 5.162]}, "gap_eV": {"r²SCAN+rVV10": 3.3, "r²SCAN": 3.3, "PBEsol": 2.95, "HSE06": 4.38}, "last_filled_and_first_empty_levels'_shifts_from_the_polar_phase_eV": {"HSE06": [-0.22, 0.23]}}}, "r²SCAN+rVV10_structure_of_the_polar_phase": {"cell_A": [[10.497, 0.0, 0.0], [0.0, 10.101, 0.0], [0.0, 0.0, 10.151]], "fractional_positions": {"Sr": "0.0098 0.0048 0.0027; 0.5098 0.5006 0.4984", "Hf": "0.0179 0.0090 0.5001; 0.9850 0.2435 0.2525; 0.9859 0.2408 0.7493; 0.0121 0.5089 0.0000; 0.0148 0.5090 0.5004; 0.9815 0.7437 0.2560; 0.9800 0.7403 0.7479; 0.2349 0.0109 0.2470; 0.2332 0.0099 0.7498; 0.2624 0.2387 0.9935; 0.2681 0.2355 0.4969; 0.2321 0.5062 0.7544; 0.2702 0.7433 0.9970; 0.2635 0.7471 0.5039; 0.5174 0.0101 0.0007; 0.5150 0.0071 0.4951; 0.4897 0.2385 0.2505; 0.4834 0.2387 0.7518; 0.5163 0.5057 0.9999; 0.4877 0.7431 0.2494; 0.7365 0.0122 0.2497; 0.7381 0.0109 0.7536; 0.7676 0.2464 0.0035; 0.7695 0.2400 0.5019; 0.7345 0.5117 0.2498; 0.7329 0.5058 0.7502; 0.7678 0.7427 0.9990; 0.7642 0.7423 0.4985", "W": "0.2321 0.5121 0.2488; 0.4860 0.7404 0.7477", "O": "0.1399 0.1620 0.1347; 0.1212 0.1444 0.3762; 0.1317 0.1420 0.6226; 0.1323 0.1586 0.8647; 0.0718 0.4245 0.1931; 0.1920 0.4167 0.4152; 0.0700 0.4092 0.6776; 0.1849 0.4153 0.9344; 0.1468 0.6395 0.1318; 0.1138 0.6430 0.3752; 0.1374 0.6400 0.6248; 0.1139 0.6432 0.8777; 0.0787 0.9021 0.2045; 0.1886 0.9126 0.4377; 0.0710 0.9044 0.6771; 0.1990 0.9021 0.9179; 0.3830 0.1187 0.1234; 0.3707 0.0862 0.3730; 0.3826 0.1049 0.6231; 0.3705 0.1001 0.8754; 0.3110 0.3656 0.1850; 0.4256 0.3125 0.4187; 0.3205 0.3470 0.6710; 0.4290 0.3396 0.9312; 0.3819 0.6012 0.1290; 0.3445 0.6142 0.3622; 0.3857 0.6241 0.6429; 0.3705 0.6086 0.8753; 0.3281 0.8491 0.1653; 0.4372 0.8310 0.4328; 0.3277 0.8418 0.6842; 0.4452 0.8330 0.9157; 0.6330 0.1437 0.1229; 0.6180 0.1411 0.3726; 0.6333 0.1351 0.6249; 0.6125 0.1450 0.8767; 0.5658 0.4078 0.1787; 0.6983 0.3972 0.4137; 0.5748 0.4016 0.7033; 0.6855 0.4167 0.9375; 0.6303 0.6431 0.1194; 0.6294 0.6584 0.3659; 0.6292 0.6603 0.6383; 0.6079 0.6493 0.8701; 0.5693 0.9110 0.1806; 0.6840 0.9140 0.4348; 0.5592 0.8967 0.6888; 0.6848 0.9144 0.9328; 0.8714 0.1215 0.1380; 0.8709 0.1057 0.3786; 0.8872 0.1030 0.6268; 0.8550 0.1227 0.8673; 0.8305 0.3568 0.1719; 0.9441 0.3359 0.4346; 0.8207 0.3424 0.6759; 0.9403 0.3393 0.9310; 0.8880 0.6147 0.1238; 0.8690 0.6024 0.3758; 0.8802 0.6053 0.6227; 0.8634 0.5932 0.8757; 0.8212 0.8468 0.1746; 0.9315 0.8386 0.4323; 0.8146 0.8438 0.6763; 0.9220 0.8224 0.9140"}}, "notes_on_the_results": {"doubts": ["The cell that is listed as tetragonal is so only on average. It has distorted with the cell's own period, and only 39% of the Hf and Zr that could have eight bonds keep them. An undistorted tetragonal phase would lie higher.", "In LDA, the Pbcn phase relaxed to a structure nearer to the tetragonal phase. It ended 0.34 Å rms from the pure tetragonal phase, with 0 atoms over 0.7 Å from its sites, and 17% of the way to the polar phase."]}, "run_times": ["one phase's search with PET-MAD, and its r²SCAN+rVV10 relaxations in our DFT code, 20 runs (96 atoms): 150 to 903 s each on 8 vCPUs (AMD EPYC, AMD EPYC 9755, Intel Xeon).", "tighter r²SCAN+rVV10 relaxations of the phases in our DFT code, 12 runs (96 atoms): 58 to 111 s each on 8 vCPUs (AMD EPYC 9755).", "r²SCAN+rVV10 single points in our DFT code, with a search for lower electronic states and Bader charges (96 atoms): 2,381 s on 8 vCPUs (AMD EPYC 9755).", "the phases, bands and saddle relaxed again in r²SCAN, in our DFT code, with steps from PET-MAD (96 atoms): 2,822 s on 8 vCPUs (AMD EPYC 9755).", "tighter r²SCAN relaxations of the phases in our DFT code (96 atoms): 338 s on 8 vCPUs (AMD EPYC 9755).", "r²SCAN single points in our DFT code, with a search for lower electronic states (96 atoms): 1,315 s on 8 vCPUs (AMD EPYC 9755).", "the phases, bands and saddle relaxed again in PBEsol, in our DFT code, with steps from PET-MAD (96 atoms): 2,005 s on 8 vCPUs (AMD EPYC 9755).", "tighter PBEsol relaxations of the phases in our DFT code (96 atoms): 247 s on 8 vCPUs (AMD EPYC 9755).", "PBEsol single points in our DFT code, with a search for lower electronic states (96 atoms): 277 s on 8 vCPUs (AMD EPYC 9755).", "the phases, bands and saddle relaxed again in LDA, in our DFT code, with steps from PET-MAD (96 atoms): 4,060 s on 8 vCPUs (AMD EPYC 9755).", "tighter LDA relaxations of the phases in our DFT code (96 atoms): 164 s on 8 vCPUs (AMD EPYC 9755).", "LDA single points in our DFT code, with a search for lower electronic states (96 atoms): 251 s on 8 vCPUs (Intel Xeon 6975P-C).", "HSE06 single points in our DFT code, with a search for lower electronic states, 2 runs (96 atoms): 83 to 106 s each on one H100.", "r²SCAN+rVV10 single points in our DFT code, with a search for lower electronic states, 3 runs (96 atoms): 207 to 293 s each on 8 vCPUs (AMD EPYC 9755)."]}